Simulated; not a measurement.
{"formula": "BiScO4", "space_group": "Cmmm", "property": "Raman spectrum", "method": {"name": "harmonic modes at Γ, from force constants, Born charges and Raman tensors by perturbation theory in r²SCAN, with Placzek's formula for a powder's areas at 532 nm and 300 K, off resonance", "program": "The DFT code, with our own scripts for the modes, their symmetries and their areas", "known_error": "In our tests on 40 insulators, half of 110 measured Raman lines were met within 1.4%, and nine in ten within 7%; the line of largest area was the one that is measured strongest in 8 of 10 crystals (whose spectra we took from memory), and no efficiency was set against a measured one."}, "notes": ["Strongest means of largest area. Widths aren't calculated, and a narrow line may stand taller.", "Only a few kinds of bond are examined in naming a mode's motion, so it may also stretch others.", "The vibrations are calculated without spin–orbit coupling, which can shift them with such heavy atoms."], "caution": "Some of these results are doubtful; see the notes after them.", "structure": {"cell": {"a": 6.735, "b": 6.992, "c": 3.282}, "sites": [["Bi", "2a", 0, 0, 0], ["Sc", "2c", 0.5, 0, 0.5], ["O", "4g", 0.3059, 0, 0], ["O", "4j", 0, 0.1952, 0.5]], "relaxed_in": "r²SCAN", "starting_structure": "a calculated one from the Alexandria database"}, "values": {"lines_allowed_by_symmetry": 6, "strongest_line_cm-1": 690, "strongest_line_percent_of_area": 81, "strongest_line_efficiency_1e-9_per_cm_per_sr": 4900, "total_efficiency_1e-9_per_cm_per_sr": 6000, "lines": [{"frequency_cm-1": 104, "symmetry": "B1g", "area_percent_of_strongest": "<1", "kinetic_energy_and_motion": "O 100%"}, {"frequency_cm-1": 346, "symmetry": "B1g", "area_percent_of_strongest": 2, "kinetic_energy_and_motion": "O 100%"}, {"frequency_cm-1": 405, "symmetry": "B2g", "area_percent_of_strongest": 10, "kinetic_energy_and_motion": "O 100%; stretches Sc–O"}, {"frequency_cm-1": 422, "symmetry": "B3g", "area_percent_of_strongest": 1, "kinetic_energy_and_motion": "O 100%; stretches Bi–O"}, {"frequency_cm-1": 575, "symmetry": "Ag", "area_percent_of_strongest": 9, "kinetic_energy_and_motion": "O 100%; stretches Bi–O and Sc–O"}, {"frequency_cm-1": 690, "symmetry": "Ag", "area_percent_of_strongest": 100, "kinetic_energy_and_motion": "O 100%; stretches Bi–O and Sc–O"}], "optical_modes_by_where_symmetry_allows_them": {"Raman": "2Ag + 2B1g + B2g + B3g", "infrared": "3B1u + 3B2u + 3B3u"}, "mean_electronic_permittivity": 5.39}, "ground_state": {"method": "r²SCAN", "program": "dft", "energy_above_hull_meV_per_atom": 22, "magnetic_order": "none"}, "notes_on_the_results": {"notes": ["In the vibration at 690 cm⁻¹, with the largest move of an atom taken as 0.1 Å, the first-order changes of length include +0.04 to +0.10 Å for Bi–O (2.06 to 2.13 Å long, and changing most at 2.06) and −0.07 to −0.06 Å for Sc–O (2.10 to 2.13 Å long).", "For the three strongest lines, the sites with at least 15% of the kinetic energy are: O1 (70%) and O2 (30%) in the Ag line at 690 cm⁻¹; O1 (100%) in the B2g line at 405 cm⁻¹; O2 (70%) and O1 (30%) in the Ag line at 575 cm⁻¹. An element's sites are numbered in the structure's order.", "With a least direct gap of only 0.74 eV in r²SCAN, the Raman strengths are rough, and in our test a gap of 1.2 eV gave ZnO the wrong strongest line. They grow fast as a gap narrows, so any error in the gap shows in them, and a laser of 2.33 eV that is near the real gap, or above it, gives other strengths, by resonance.", "A separate calculation of its harmonic spectrum, by frozen waves, found no imaginary mode at its own wavevectors.", "The remaining notes are on the crystal's structure and ground state.", "At its size, the gap in r²SCAN is typically 20 to 40% too narrow, by our tests, and can be under half the real one."]}, "run_times": {"this_property": ["r²SCAN DFPT Γ-point phonons, permittivity and Born charges with their ground state (6 atoms, 512 k-points, further k-points of its own for the field's response): 42 s on 16 vCPUs (AMD EPYC).", "r²SCAN DFPT Raman tensors and χ⁽²⁾ with their ground state (6 atoms, 175 k-points, 1,936-point k-mesh for the density and further k-points of its own for the field's response): 3.0 min on 16 vCPUs (AMD EPYC).", "Together these used 59 vCPU-minutes."]}}